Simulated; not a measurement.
{"formula": "TaPd2Zn", "space_group": "P4/mmm", "property": "optical response and colour of a metal", "method": {"name": "r²SCAN", "program": "dft", "known_error": "In our tests on 21 metals, its reflectance near 633 nm missed the measured one by 4 percentage points in the median, but by 19 to 28 in copper, TiN and AuAl₂, and in an earlier test by 38 in VN."}, "notes": ["The spectrum is that of independent particles, without local fields or spin–orbit coupling. The free electrons' damping isn't calculated, but taken as 0.1 eV. The transitions between bands are smeared by 0.1 eV, and their lifetimes, which would smooth peaks and dips, are left out.", "A reflectance is a flat surface's at normal incidence, and the colour is that of its mirror reflection in daylight. They and ε are means over polarisations. The film is free-standing and has that mean ε, and the sunlight is AM1.5G. The sphere is far smaller than the wavelength, and a value for a range is a mean over photon energy. The dip is the lowest clear local minimum from 390 to 750 nm, and its place is only rough.", "The lowest plasmon is taken as the first energy at which ε₁ rises through zero with an ε₂ under 2, or under 5 if that zero is sharp. The strongest peak of energy loss can lie far higher. Over 8 eV ε₁ often grazes zero, so the plasmon can be many eV wide, and another zero could have counted. Its energy hasn't been tested against measurement."], "structure": {"cell": {"a": 2.841, "c": 7.421}, "sites": [["Ta", "1a", 0, 0, 0], ["Pd", "2h", 0.5, 0.5, 0.2672], ["Zn", "1b", 0, 0, 0.5]], "relaxed_in": "r²SCAN", "starting_structure": "a calculated one from the Alexandria database"}, "values": {"unscreened_plasma_energy_of_free_electrons_eV": 5.9, "least_unscreened_plasma_energy_over_polarisations_eV": 5.75, "polarisation_of_plasmon_and_onset": "none, as they are those of the mean ε", "lowest_plasmon_eV": 12.44, "interband_onset_eV": null, "reflectance_percent": {"450 nm": 50, "550 nm": 57, "633 nm": 61, "650 nm": 62}, "permittivity_at_633_nm": {"ε1": -7.2, "ε2": 19}, "dip_in_reflectance": {"wavelength_nm": 390, "reflectance_percent": 41}, "interband_ε2": {"0.5 eV": 30, "0.75 eV": 34, "1 eV": 34, "1.25 eV": 31, "1.5 eV": 29, "2 eV": 18, "3 eV": 10, "5 eV": 9.9}, "plasmonic_quality_−ε1/ε2_at_633_nm": 0.38, "colour_CIELAB": {"L*": 80, "a*": 0, "b*": 7, "C*": 7}, "sunlight_absorbed_by_an_opaque_piece_percent": 37, "daylight_through_a_10_nm_film_percent": 26, "width_of_hyperbolic_range_eV": 0.0, "absorption_of_a_small_sphere_in_water_um2_per_um3": {"400 to 700 nm": 19, "700 to 1350 nm": 4.5}, "mean_interband_ε2_from_800_to_2500_nm": 32}, "ground_state": {"method": "r²SCAN", "program": "dft", "energy_above_hull_meV_per_atom": 34, "magnetic_order": "none"}, "notes_on_the_results": {"notes": ["The free electrons' plasma energy is 5.90 eV (6.0 across c and 5.8 along c). The mean ε₁ first rises through zero at 2.99 eV, but with an ε₂ of 10 that is too damped to count as a plasmon. The lowest zero that is sharp, or has little loss, is the plasmon at 12.44 eV.", "Up to 8 eV, the mean ε₂ of the transitions between bands has a local peak of 13 at 3.7 eV. It is already over 1 at 0.3 eV, the lowest energy that is looked at, so no onset is given. A clear window, in which it stays under 1 just above the plasmon, is looked for only where the plasmon lies under 5 eV.", "Between 0.5 and 5 eV, a small sphere of it in water absorbs with its most prominent peak at 2.92 eV, where its cross-section for each volume is 29 μm² per μm³ and ε is −1.3 + 8.2i for the polarisation that absorbs most. By 5 eV that cross-section has risen further, to 53. The sphere's plasmon needs ε₁ near −3.5 and a small ε₂.", "From 4.09 eV to 4.52 eV, ε₁ is negative for one polarisation and positive for another, and that is the widest of several such stretches. But to count as hyperbolic it has to be larger in size than ε₂ in both, and no such range is 0.05 eV wide. Within that stretch it comes nearest at 4.28 eV, where ε is 0.57 + 11i across c and −2.0 + 11i along c."]}, "run_times": {"this_property": ["r²SCAN single point with independent-particle optics (4 atoms, 968 k-points, 484-point k-mesh for the optics, 66 bands, k·p interpolation between the k-points): 36 s on 4 vCPUs (AMD EPYC)."]}}